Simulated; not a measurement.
{"formula": "TmFeO3", "space_group": "Pnma", "property": "relaxed structure and ground state", "method": {"name": "r²SCAN+D4", "program": "our DFT code", "in_general": "The crystal is relaxed with density functional theory in our DFT code, a plane-wave PAW code, using r²SCAN+D4, with spin. That is r²SCAN, a meta-GGA functional, with the D4 correction for dispersion forces. DFT starts from a learned potential's guess (PET-MAD or PET-OMat) where that lies near the starting structure, and from the starting structure too where the guess goes far. A few collinear magnetic orders are tried wherever a moment survives, and the relaxation keeps the starting symmetry unless such an order lowers it. All this is at 0 K, for perfectly ordered crystals, without zero-point energy, spin–orbit coupling or a Hubbard U. D4 adds an attraction between pairs of atoms, whose strength goes by their elements, their numbers of neighbours and their estimated charges, and a term for triples. For many elements the pairs' strength can change abruptly with the number of neighbours, which put steps of up to 40 meV per atom in the energies of their measured crystals as we scaled the cells. Such steps turned up with Be, Na, Mg, K, Ca, Cr, Mn, Fe, Co, Ni, Rb, Sr, Tc, Ru, Pd, In, Sn, Cs, Ba, Eu, Re, Os, Tl and Pb, though seldom with some of them. Smaller ones, of up to about 7 meV per atom, also turned up with some of the other elements, most often Mo and W.", "caveats": ["Holding 4f in the core leaves false steps in formation energy. Beyond La's own error against measurement, our sesquioxides in plain r²SCAN are bound too weakly by 0.4 eV for each Pr, 0.25 for Nd and 0.1 for Sm, and too strongly by up to 0.1 for Tb to Er and 0.2 for Tm.", "The steps are smaller in alloys. The energy above competing phases mostly cancels these steps. A frozen 4f shell overstates the lanthanides' contraction. In our r²SCAN tests against measured cells, insulators' volumes were typically 2% too large with Pr or Nd and 1 to 2% too small with Dy to Tm, against 0.5% too large with Y, La or Lu.", "Our PAW files hold the 4f electrons of Tm in the core, as those of a trivalent ion, so its 4f moments and levels are left out unless a method treats that shell by name."]}, "notes": ["Tm is calculated as trivalent, with its 4f electrons held in the core, so their moment and levels are left out. Its PAW file is pslibrary's, regenerated by Quantum ESPRESSO 7.5's atomic code with an added f projector that was set by agreement with VASP.", "Holding 4f in the core leaves false steps in formation energy. Beyond La's own error against measurement, our sesquioxides in plain r²SCAN are bound too weakly by 0.4 eV for each Pr, 0.25 for Nd and 0.1 for Sm, and too strongly by up to 0.1 for Tb to Er and 0.2 for Tm. Gd's and Lu's, with 4f in the valence, are 0.15 and 0.2 too weak on that scale. The steps are smaller in alloys. The energy above competing phases mostly cancels these steps. A frozen 4f shell overstates the lanthanides' contraction. In our r²SCAN tests against measured cells, insulators' volumes were typically 2% too large with Pr or Nd and 1 to 2% too small with Dy to Tm, against 0.5% too large with Y, La or Lu.", "The dispersion term of r²SCAN+D4 can change abruptly with an atom's number of neighbours. As we scaled measured crystals' cells, this put steps of up to 39 meV per atom in the energies of some with Fe. We didn't check this crystal or its elements' references for such a step. One could make its cell and energy wrong."], "values": {"volume_Å3_per_atom": 10.81, "density_g_per_cm3": 8.38, "formation_energy_eV_per_atom": -2.912, "band_gap_eV": 1.63, "least_direct_gap_eV": 1.63, "magnetic_order_without_4f_moments": "antiferromagnetic", "net_spin_moment_without_4f_moments_μB_per_formula_unit": 0.0, "largest_atomic_spin_moment_without_4f_moments_μB": 3.79}, "structure": {"cell": {"a": 5.55, "b": 7.526, "c": 5.178}, "sites": [["Tm", "4c", 0.0741, 0.25, 0.4779], ["Fe", "4a", 0, 0, 0], ["O", "4c", 0.4548, 0.25, 0.6216], ["O", "8d", 0.1928, 0.5617, 0.6893]], "relaxed_in": "r²SCAN+D4", "starting_structure": "a measured one from the Crystallography Open Database", "before_relaxation": {"space_group": "Pnma", "cell": {"a": 5.576, "b": 7.584, "c": 5.251}, "sites": [["Tm", "4c", 0.0691, 0.25, 0.481], ["Fe", "4a", 0, 0, 0], ["O", "4c", 0.4559, 0.25, 0.6148], ["O", "8d", 0.1943, 0.5587, 0.6907]]}}, "measured": ["Measured at an unlisted temperature: a = 5.576 Å, b = 7.584 Å and c = 5.251 Å (Marezio et al., Acta Crystallographica B 26, 2008, 1970; COD 2107088). The relaxed volume is 2.6% smaller. In the measured cell, the relaxed fractional coordinates put every atom within 0.04 Å of its measured place."], "notes_on_the_results": {"notes": ["Relaxed TmFeO₃: space group Pnma, 20 atoms in the primitive cell, 10.81 Å³ per atom, 8.38 g/cm³", "Neighbours: Tm has 8 O at 2.18 to 2.67 Å [1 more O at 3.17 Å]. Fe has 6 O (2 at 1.99, 2 at 2.00 and 2 at 2.02 Å) [FeO₆ octahedron]. O1 has 2 Fe at 2.00 Å and 2 Tm at 2.18 and 2.24 Å. O2 has 2 Fe at 1.99 and 2.02 Å (143° apart) and 3 Tm (1 at 2.23, 1 at 2.43 and 1 at 2.67 Å). The shortest Tm–Fe distance is 3.02 Å, Tm–Tm 3.64 Å and Fe–Fe 3.76 Å.", "Formation energy: −2.912 eV per atom, from hcp Tm (space group P6_3/mmc, with weak ferromagnetic 5d moments in r²SCAN+D4), ferromagnetic bcc Fe (space group Im-3m) and O₂ molecules.", "Magnetism: antiferromagnetic, with no net moment. Spins are opposed in all of the Fe–Fe pairs at 3.76 Å and in all at 3.80 Å. The spins form alternating (110) layers, 2.2 Å apart. The pairs that O bridges at over 140° are Fe–O–Fe at 3.76 Å (140°) and 3.80 Å (143°), all opposed. The moments within atomic spheres, whose radii are about 0.4 of each atom's shortest bond and so grow with it, are Fe ±3.79 μB. Tm's 4f moment is left out, since its 4f electrons are held in the core.", "This is the lowest state found from 18 collinear starts. On the structure relaxed from parallel spins, rougher runs with fewer k-points give the states these energies in meV per Fe, by the share of Fe–Fe pairs that are opposed: this order (all at 3.78 Å, all at 3.81 Å and none at 5.20 Å), −273; half at 3.78 Å, all at 3.81 Å and none at 5.20 Å, −238; none at 3.78 Å, all at 3.81 Å and none at 5.20 Å, −201; all at 3.78 Å, half at 3.81 Å and none at 5.20 Å, −193; parallel, 0. With each relaxed and with the full k-points, this state lies 282 meV per Fe below parallel spins. The list leaves out further states, from −190 up.", "Band gap (r²SCAN+D4): 1.63 eV, direct, at the zone-boundary point k = (0, 0.5, 0.5). Here k is in the reciprocal axes of the conventional cell."]}, "run_times": {"this_calculation": ["Our DFT code, r²SCAN+D4 single point, 5 runs (20 atoms): from 10 s (72 k-points, light settings) to 23 s (54 k-points, spin-polarised) on 4 vCPUs, summing to 85 s.", "Our DFT code, r²SCAN+D4 single point, 19 runs (spin-polarised): from 5 s (20 atoms, 72 k-points, light settings) to 47 s (40 atoms, 32 k-points, light settings) on 16 vCPUs, summing to 5.8 min.", "Our DFT code, r²SCAN+D4 relaxation, 2 runs (20 atoms, spin-polarised): 17 s (90 k-points, 5 steps) and 36 s (54 k-points, 7 steps) on 16 vCPUs (Intel Xeon).", "Our DFT code, r²SCAN+D4 single point with band energies, 2 runs (20 atoms, 200 k-points, spin-polarised): 18 s (bands at 10 k-points) and 65 s (bands at 101 k-points) on 16 vCPUs.", "Together these used 2.2 vCPU-hours."]}}